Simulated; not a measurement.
{"formula": "OsBr6F2", "space_group": "P2_1/c", "property": "band gap", "method": {"name": "HSE06, without phonons or spin–orbit coupling", "program": "dft", "known_error": "In our one test on a magnet of a 4d or 5d metal HSE06's gap was about 2 eV wider than the measured one, and in 44 magnetic insulators of 3d metals it missed by 0.7 eV on average."}, "notes": ["Whether the gap is direct is judged in the zone of the magnetic cell, which is twice as large as the crystal's primitive cell and folds its bands.", "Spin–orbit coupling, which is left out, may change this gap.", "The remaining notes are on the crystal's structure and ground state.", "The magnetic orders were compared without spin–orbit coupling, which is strong on Os, and can change which is lowest.", "r²SCAN+rVV10 can choose the wrong magnetic order, or give one to a crystal that really has none."], "caution": "The crystal's structure or ground state is in some doubt; see the notes after the results.", "values": {"band_gap_eV": 1.74, "gap_type": "indirect", "least_direct_gap_eV": 1.82, "band_gap_with_spin_orbit_eV": null}, "structure": {"cell": {"a": 7.866, "b": 7.144, "c": 8.937, "beta": 107.59}, "sites": [["Os", "2a", 0, 0, 0], ["Br", "4e", 0.159, 0.1953, 0.5353], ["Br", "4e", 0.2671, 0.6925, 0.5029], ["Br", "4e", 0.4469, 0.1897, 0.7544], ["F", "4e", 0.0454, 0.5275, 0.7186]], "relaxed_in": "r²SCAN+rVV10", "starting_structure": "a calculated one from the Alexandria database"}, "ground_state": {"method": "r²SCAN+rVV10", "program": "dft", "energy_above_hull_meV_per_atom": 48, "band_gap_eV": 0.82, "band_gap_with_spin_orbit_eV": 0.64, "magnetic_order": "antiferromagnetic"}, "notes_on_the_results": {"notes": ["HSE06 with spin–orbit coupling isn't set up here for magnets. The change that the coupling makes in r²SCAN+rVV10 would leave a gap of 1.56 eV, but what it does to this partly filled shell there needn't hold in HSE06.", "The remaining notes are on the crystal's structure and ground state.", "The ground state's band edges weren't searched for again with spin–orbit coupling, so its gap with that may be too wide."]}, "run_times": {"this_property": ["HSE06 single point with band energies (36 atoms, 8 k-points, bands at 6 k-points, spin-polarised): 3.1 min on 32 vCPUs (Intel Xeon)."]}}